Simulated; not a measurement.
{"formula": "TlBa4SbO8", "space_group": "Cmmm", "property": "relaxed structure and formation energy", "method": {"name": "r²SCAN", "program": "dft", "known_error": "On oxides and halides in our tests, it missed measured formation enthalpies by 0.07 eV per atom and volumes by 1% on average. Its competing phases and elements may have used any of our builds. Put on one zero, their energies agreed within 0.13 meV per atom in nine of ten, but about one magnetic run in fifty ended in another state."}, "notes": ["A learned potential took the relaxation's first steps, and DFT finished it. No distortion of lower symmetry was looked for, except any that an order of spins or orbitals brings, so the crystal may be unstable against one.", "The values with spin–orbit coupling rest on a further run, with no atom moved. All the others leave it out.", "The hull is built from a list of measured and predicted phases of these elements, in the same method. Most of those were relaxed by a learned potential and then loosely by DFT, which in a few left the potential's cell as it was.", "Without spin–orbit coupling, which lowers free atoms of Tl, Pb, Bi and Po, the cohesive energy is too high.", "A label such as Ba1 counts that element's sites, in the structure's order.", "Our list of phases has no other structure of this formula, so none was compared.", "The gap in r²SCAN is typically 20 to 30% too narrow, by our tests."], "structure": {"cell": {"a": 6.05, "b": 13.126, "c": 6.068}, "sites": [["Tl", "2a", 0, 0, 0], ["Ba", "4i", 0, 0.3567, 0], ["Ba", "4j", 0, 0.1448, 0.5], ["Sb", "2c", 0.5, 0, 0.5], ["O", "4i", 0, 0.1628, 0], ["O", "4j", 0, 0.3454, 0.5], ["O", "8o", 0.268, 0, 0.27]], "relaxed_in": "r²SCAN", "before_relaxation": {"source": "a calculated one, made by putting other elements into a structure from the Materials Project or the Crystallography Open Database and relaxing it with the learned potential PET-OMat", "space_group": "Cmmm", "cell": {"a": 6.143, "b": 13.238, "c": 6.154}, "sites": [["Tl", "2a", 0, 0, 0], ["Ba", "4i", 0, 0.3574, 0], ["Ba", "4j", 0, 0.1446, 0.5], ["Sb", "2c", 0.5, 0, 0.5], ["O", "4i", 0, 0.1627, 0], ["O", "4j", 0, 0.3447, 0.5], ["O", "8o", 0.2684, 0, 0.2697]]}}, "values": {"formation_energy_eV_per_atom": -2.368, "energy_above_hull_meV_per_atom": 0, "cohesive_energy_eV_per_atom": 4.9, "band_gap_eV": 2.51, "gap_is_direct": false, "least_direct_gap_eV": 2.82, "density_g_per_cm3": 6.92, "volume_Å3_per_atom": 17.21, "magnetic_order": "none", "formation_energy_with_spin_orbit_eV_per_atom": -2.36, "band_gap_with_spin_orbit_eV": 2.5, "least_direct_gap_with_spin_orbit_eV": 2.83, "dimensions_of_bonding": 3, "is_polar": false, "nearest_neighbours_Å": {"Sb–O": 1.98, "Tl–O": 2.14, "Ba–O": 2.55}, "neighbours": {"Tl": "6 O (2 at 2.14 and 4 at 2.30 Å) [TlO₆ octahedron]", "Ba1": "9 O (1 at 2.55, 4 at 2.86 and 4 at 3.04 Å)", "Ba2": "9 O at 2.63 to 3.04 Å", "Sb": "6 O (4 at 1.98 and 2 at 2.03 Å) [SbO₆ octahedron]", "O1": "1 Tl at 2.14 Å and 5 Ba (1 at 2.55 and 4 at 3.04 Å)", "O2": "1 Sb at 2.03 Å and 5 Ba (1 at 2.63, 2 at 3.03 and 2 at 3.04 Å)", "O3": "1 Sb at 1.98 Å, 1 Tl at 2.30 Å (Sb–O–Tl 180°) and 4 Ba at 2.86 Å"}, "shortest_distances_of_other_pairs_Å": {"Tl–Ba": 3.56, "Ba–Sb": 3.57, "Ba–Ba": 3.76}, "lowest_mixture_of_other_formulas": [{"formula": "Ba5Sb2O10", "space_group": "Cmc2_1", "share_of_atoms": 0.607, "formation_energy_eV_per_atom": -2.533, "structure_is_by_analogy": true}, {"formula": "Tl2Ba2O5", "space_group": "Pnma", "share_of_atoms": 0.321, "formation_energy_eV_per_atom": -1.769, "structure_is_from": "the Materials Project"}, {"formula": "BaO", "space_group": "Fm-3m", "share_of_atoms": 0.071, "formation_energy_eV_per_atom": -2.759, "structure_is_from": "the Materials Project"}], "energy_above_that_mixture_meV_per_atom": -65}, "notes_on_the_results": {"notes": ["Through its 6 O, Tl shares faces with 8 Ba, and corners with 2 Ba and 4 Sb. Through its 9 O, Ba1 shares faces with 2 Tl, 5 Ba and 2 Sb, edges with 4 Ba, and corners with 1 Tl and 8 Ba. Through its 9 O, Ba2 shares faces with 2 Tl, 5 Ba and 2 Sb, edges with 4 Ba, and corners with 8 Ba and 1 Sb. Through its 6 O, Sb shares faces with 8 Ba, and corners with 4 Tl and 2 Ba.", "The formation energy is relative to hcp Tl, bcc Ba, rhombohedral Sb and O₂ molecules.", "The relaxed crystal is itself among the listed phases, one built by analogy with a form of Ba₄InSbO₈.", "No moments survive from a start with parallel spins.", "The band gap is indirect, from a point near k = (0.58, 0.02, 0.5) to Γ. The least direct gap lies at Γ. Here k is in the reciprocal axes of the conventional cell."]}, "run_times": {"relaxation_and_ground_state": ["The learned potential PET-MAD, first guess at the structure, which DFT may not use (14 atoms): 10 s on 4 vCPUs (Intel Xeon).", "r²SCAN single point, 3 runs (14 atoms): from 11 s (36 k-points) to 24 s (144 k-points) on 4 vCPUs (Intel Xeon), summing to 48 s.", "r²SCAN relaxation (14 atoms, 36 k-points, 4 steps): 12 s on 4 vCPUs (Intel Xeon).", "r²SCAN single point with band energies, 4 runs (14 atoms, 36 k-points): from 9 s (bands at 14 k-points) to 19 s (bands at 63 k-points) on 4 vCPUs (Intel Xeon), summing to 54 s.", "r²SCAN+SOC single point with band energies (14 atoms, 36 k-points, bands at 13 k-points): 11 s on 16 vCPUs (Intel Xeon).", "Together these used 11 vCPU-minutes."]}}